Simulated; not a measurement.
{"formula": "LiAl3", "space_group": "Pm-3m", "property": "optical response and colour of a metal", "method": {"name": "r²SCAN", "program": "dft", "known_error": "In our tests on 21 metals, its reflectance near 633 nm missed the measured one by 4 percentage points in the median, but by 19 to 28 in copper, TiN and AuAl₂, and in an earlier test by 38 in VN."}, "notes": ["The spectrum is that of independent particles, without local fields or spin–orbit coupling. The free electrons' damping isn't calculated, but taken as 0.1 eV. The transitions between bands are smeared by 0.1 eV, and their lifetimes, which would smooth peaks and dips, are left out.", "A reflectance is a flat surface's at normal incidence, and the colour is that of its mirror reflection in daylight. They and ε are means over polarisations. The film is free-standing and has that mean ε, and the sunlight is AM1.5G. The sphere is far smaller than the wavelength, and a value for a range is a mean over photon energy. The dip is the lowest clear local minimum from 390 to 750 nm, and its place is only rough.", "The lowest plasmon is taken as the first energy at which ε₁ rises through zero with an ε₂ under 2, or under 5 if that zero is sharp. The strongest peak of energy loss can lie far higher. Over 8 eV ε₁ often grazes zero, so the plasmon can be many eV wide, and another zero could have counted. Its energy hasn't been tested against measurement."], "values": {"unscreened_plasma_energy_of_free_electrons_eV": 8.83, "lowest_plasmon_eV": 14.78, "interband_onset_eV": null, "reflectance_percent": {"450 nm": 80, "550 nm": 75, "633 nm": 75, "650 nm": 74}, "permittivity_at_633_nm": {"ε1": -22, "ε2": 36}, "dip_in_reflectance": {"wavelength_nm": 690, "reflectance_percent": 72}, "interband_ε2": {"0.5 eV": 14, "0.75 eV": 38, "1 eV": 51, "1.25 eV": 48, "1.5 eV": 33, "2 eV": 34, "3 eV": 13, "5 eV": 2.1}, "plasmonic_quality_−ε1/ε2_at_633_nm": 0.61, "colour_CIELAB": {"L*": 90, "a*": 0, "b*": -4, "C*": 4}, "sunlight_absorbed_by_an_opaque_piece_percent": 21, "daylight_through_a_10_nm_film_percent": 9, "absorption_of_a_small_sphere_in_water_um2_per_um3": {"400 to 700 nm": 6.1, "700 to 1350 nm": 2.5}, "mean_interband_ε2_from_800_to_2500_nm": 40}, "structure": {"cell": {"a": 4}, "sites": [["Li", "1a", 0, 0, 0], ["Al", "3c", 0, 0.5, 0.5]], "relaxed_in": "r²SCAN", "starting_structure": "a calculated one from the Materials Project"}, "ground_state": {"method": "r²SCAN", "program": "dft", "energy_above_hull_meV_per_atom": 12, "magnetic_order": "none"}, "notes_on_the_results": {"notes": ["With the transitions between bands, the lowest plasmon lies at 14.78 eV, where the mean ε₁ rises through zero and ε₂, with the free electrons' part, is 0.07.", "Up to 8 eV, the mean ε₂ of the transitions between bands has a local peak of 53 at 1.1 eV. It is already over 1 at 0.3 eV, the lowest energy that is looked at, so no onset is given. A clear window, in which it stays under 1 just above the plasmon, is looked for only where the plasmon lies under 5 eV.", "The absorption of a small sphere of it in water has no strong, clear peak between 0.5 and 5 eV, but rises to 49 μm² per μm³ by 5 eV. The sphere's plasmon needs ε₁ near −3.5 and a small ε₂."]}, "run_times": {"this_property": ["r²SCAN single point with independent-particle optics (4 atoms, 11×11×11 k-mesh, 20 empty bands): 15 s on 4 vCPUs (Intel Xeon Platinum 8375C)."]}}